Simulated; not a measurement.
{"formula": "ZrAu6Ga", "space_group": "C2/m", "property": "Mössbauer parameters", "of": {"nucleus": "197Au"}, "method": {"name": "r²SCAN", "program": "dft", "known_error": "Those of linear gold(I) were 11 to 38% too small, and those of square-planar gold(III) up to 1.9 mm/s off, most of all where the measured one is near zero."}, "notes": ["Spin–orbit coupling is left out, which can move the gradients at and beside Au. In our tests it moved some heavy elements' by next to nothing, and Bi's in Bi₂Se₃ by over half."], "caution": "Some of these results are doubtful; see the notes after them.", "structure": {"cell": {"a": 9.18, "b": 4.269, "c": 7.925, "beta": 114.11}, "sites": [["Zr", "2a", 0, 0, 0], ["Au", "4i", 0.2307, 0, 0.3727], ["Au", "4i", 0.2575, 0, 0.8741], ["Au", "4i", 0.4915, 0, 0.2597], ["Ga", "2c", 0, 0, 0.5]], "relaxed_in": "r²SCAN", "starting_structure": "a calculated one from the Alexandria database"}, "values": {"sites": {"Au1": {"isomer_shift_mm_per_s": null, "quadrupole_splitting_mm_per_s": 1.16, "Vzz_1e21_V_per_m2": 10.5, "asymmetry": 0.47, "Vzz_axis": "towards a neighbouring Zr"}, "Au2": {"isomer_shift_mm_per_s": null, "quadrupole_splitting_mm_per_s": -0.08, "Vzz_1e21_V_per_m2": -0.75, "asymmetry": 0.07, "Vzz_axis": "at 14° to its shortest bond (to Au)"}, "Au3": {"isomer_shift_mm_per_s": null, "quadrupole_splitting_mm_per_s": -0.63, "Vzz_1e21_V_per_m2": -5.97, "asymmetry": 0.03, "Vzz_axis": "towards a neighbouring Au"}}}, "ground_state": {"method": "r²SCAN", "program": "dft", "energy_above_hull_meV_per_atom": 64, "magnetic_order": "none"}, "notes_on_the_results": {"notes": ["The parameters are for atoms at rest. Velocities are for the γ ray of 77.3 keV. The splitting has the sign of eQVzz, for the ground level's tabulated quadrupole moment Q of +547 mb (Stone, IAEA, INDC(NDS)-0833, 2021). A site's number counts its element's sites in the structure's order.", "At Au1 the isomer shift comes out as +1.19 mm/s.", "At Au2 the isomer shift comes out as +2.01 mm/s.", "At Au2, a coarser mesh of k-points changes the quadrupole splitting by 0.01 mm/s.", "At Au3 the isomer shift comes out as +1.11 mm/s.", "By Löwdin's projections in the DFT code, Au1's d orbitals hold 9.68 electrons, and dxy + dx²−y² − (dxz + dyz)/2 − dz² is +0.04, with z along the axis of Vzz; Au2's d orbitals hold 9.64 electrons, and dxy + dx²−y² − (dxz + dyz)/2 − dz² is +0.01, with z along the axis of Vzz; Au3's d orbitals hold 9.66 electrons, and dxy + dx²−y² − (dxz + dyz)/2 − dz² is −0.02, with z along the axis of Vzz. These counts move charge from anions to cations, so they compare only between sites with like neighbours, and to about 0.03 electron. A positive imbalance makes Vzz more positive, but uneven p orbitals, which aren't counted, often outweigh it.", "The isomer shift is against a source in Pt, from the density at the nucleus by a straight line that is fitted to the measured shifts of 12 sites. It misses those by nearly a fifth of their range, so the shift isn't given as a value."]}, "run_times": {"this_property": ["r²SCAN single point with electric field gradients (8 atoms, 2,880 k-points): 84 s on 16 vCPUs (Intel Xeon).", "r²SCAN single point with electric field gradients on a coarser k-mesh as a check (8 atoms, 1,536 k-points): 1.7 min on 4 vCPUs (Intel Xeon).", "r²SCAN single point (8 atoms, 720 k-points): 21 s on 16 vCPUs (AMD EPYC).", "Together these used 35 vCPU-minutes."]}}